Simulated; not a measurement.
{"film": "amorphous InGaZnO₄", "defect": "one added H", "method": "Plane-wave PAW DFT in VASP 6.6.1, with the potentials In_d, Ga_d_GW, Zn, O and H, at 450 eV, in a periodic amorphous cell of about 72 metal atoms, made self-consistent at the one k-point (¼, ¼, ¼). Each run begins with a rough one in PBEsol, which in a charged cell gives a BRMIX warning, as it starts from neutral atoms. Every run is a single point at a structure that r²SCAN relaxed in our DFT code, in a cell that a learned potential had quenched. A defect's structure is a minimum from a search about one site. It needn't be the lowest there, nor its charge the stable one. The cell has one defect for about 100 O, and a uniform background cancels any charge. Its O are matched to the perfect film's by the least movement, which also names any vacant site, and a distance from the defect is from the nearest of that site and its H. r²SCAN and LAK are meta-GGAs, and HSE06 is a screened hybrid. A shift is a core electron's binding energy, as XPS sees it, less its element's mean in the perfect cell. An initial-state shift has no hole, and is that of the depth of r²SCAN's 1s level, for the metals too. A shift with the hole comes from the cost in total energy of taking an electron from one atom's O 1s, In 3d, Ga 2p or Zn 2p shell and out of the cell, while the valence electrons relax, without spin, and the atoms and the other core electrons are held. That cost less the 1s level's depth is set against its mean over eight O, or two atoms of that metal, drawn at random from the perfect cell, and the difference is added to the initial-state shift. A defect's cell is aligned with the perfect one on the levels of the half of the atoms that lie furthest from the defect. The atoms described are any hydroxyl's O, the nearest metal to any H on metal and, where electrons are trapped, the nearby metal or pair of metals whose spheres gain most s electrons in r²SCAN. Beside an H, those must also match the metals that hold the electrons in our DFT code. If that leaves no O or no metal, the most changed one is added, which is that within 4 Å whose 1s level the defect moves most, up or down. In, Ga and Zn count as bonded to O within 2.65, 2.35 and 2.5 Å, and to H within 2.45, 2.2 and 2.25, and H to O within 1.3.", "film's_making": "The film is modelled by 8 cubic, periodic and stoichiometric cells of 168 atoms, with no surface and no hydrogen of their own. A learned potential cooled each from a melt, at 10 K/ps from 1,900 to 700 K, at no pressure. r²SCAN relaxed the cells to zero pressure, though a cube keeps a shear stress of about 1 GPa, and aged them: it put a vacancy (neutral, and +2) or a proton at each O, or a hydride beside each metal atom, relaxed, undid that and relaxed again, and kept any form that was over 0.04 eV lower with no O–O or metal–metal bond. A wider search can still find lower ones. A sputtered or ALD film isn't made so, and its structure may differ.", "known_errors": "An initial-state shift can have the wrong sign beside a defect: in our first 450 or so defects, r²SCAN's hole added 0.4 to 1.0 eV at a hydroxyl, and took 0.3 to 1.0 eV from a metal with trapped electrons, 0.2 ± 0.1 from a hydride's metal and 0.1 ± 0.2 from an O beside a vacancy. Beside a charged defect that was alone, with no free carriers, the shifts would be roughly 0.2 eV higher for each positive charge and lower for each negative one, which can be 100% of them, and that isn't added. The few drawn atoms leave the zero of the shifts with a hole unsure by about 0.04 eV, or 8% of a shift of 0.5 eV. In five defects' cells, a cutoff of 600 eV or four k-points moved r²SCAN's shifts by at most 0.01 eV, or 2% of their mean size. Between gases, such shifts were within about 5% of those of PySCF with all electrons, though each metal had only two or three gases. No larger cell was tried, and no second code has repeated a film.", "lab_check": "Against hydroxyls' measured O 1s shifts in eight crystalline hydroxides and oxyhydroxides, r²SCAN's were 14% (0.16 eV) off on average, mostly too small, which passes our bar of 25%. LAK's and HSE06's were 12% off. In amorphous InGaZnO₄, ZnGa₂O₄ and ZnAl₂O₄, seven separations of O 1s from a metal's line, less the same in that metal's own oxide, were 92% (0.23 eV) off in r²SCAN, which misses that bar, though the sources themselves scatter by 0.1 to 0.3 eV. The shifts of metal–metal bonds in GaSe and InSe had the right sign and were 33% too small, but are too few for a test. No shift at a vacancy or a hydride was checked.", "series": "XPS shifts: added H atoms in amorphous InGaZnO₄", "cell": {"name": "cell 8, site 93", "atoms_with_no_defect": "In24 Ga24 Zn24 O96", "side_Å": 12.92, "film's_density_g/cm³": 5.84}, "charge": "+1", "hydrogen_is": "a hydroxyl", "atoms_within_4_Å_of_the_defect_or_described_below,_by_their_numbers_in_this_cell,_xyz_in_Å": "H 168: 0.00 0.00 0.00; O 127: -0.97 -0.05 -0.15; O 101: 1.93 0.24 -0.47; Ga 45: -1.92 -0.72 1.35; Ga 40: 1.48 -0.32 -2.16; In 11: -1.45 1.03 -1.96; Ga 42: 0.39 0.97 2.66; O 165: -0.22 2.38 1.66; O 141: -1.01 -0.25 2.83; O 119: 0.50 -1.86 -2.33; Zn 69: 2.85 -1.08 0.71; O 133: 2.07 0.21 2.35; O 74: 0.32 0.93 -3.00; O 83: 0.22 -3.07 0.82; Zn 59: 2.63 2.15 -0.44; O 144: -2.55 -2.43 1.22; In 16: 0.95 -3.54 -1.12; O 130: -3.59 0.09 1.39; O 120: -3.44 0.59 -1.67; Ga 24: -1.25 -2.41 -2.87; O 115: 2.72 -2.90 -0.15", "atoms": [{"line": "O 1s of atom 127", "is": "a hydroxyl's O", "neighbours_(and_how_many_O_each_metal_has)": "Ga at 1.90 Å (4 O), In at 2.17 Å (5 O); H at 0.981 Å", "from_the_defect_Å": 0.98, "in_the_perfect_film": "Ga at 1.79 Å (4 O), In at 2.02 Å (5 O)", "moved_from_there_Å": 0.19, "initial-state_shift_in_r²SCAN_eV": 1.08, "of_which_the_change_from_the_perfect_film_eV": 2.12, "shift_with_the_hole_eV": {"r²SCAN": 1.8, "LAK": 1.96, "HSE06": 1.84}}, {"line": "Ga 2p of atom 45", "is": "the most changed metal within 4 Å", "neighbours": "O at 1.81, 1.82, 1.86 and 1.90 Å; nearest metal Zn at 3.09 Å", "from_the_defect_Å": 2.46, "in_the_perfect_film": "O at 1.79, 1.84, 1.86 and 1.90 Å; nearest metal Zn at 3.03 Å", "moved_from_there_Å": 0.15, "initial-state_shift_in_r²SCAN_eV": 0.21, "of_which_the_change_from_the_perfect_film_eV": 0.76, "shift_with_the_hole_eV": {"r²SCAN": 0.36, "LAK": 0.32, "HSE06": 0.39}}], "other_atoms_within_4_Å": {"columns": "the atom (and its neighbours), its distance from the defect in Å, its initial-state shift in r²SCAN, and the change in that from the perfect film, in eV", "rows": ["O 101 (GaZn2) 2.00 0.13 0.46", "Ga 40 (4 O) 2.64 -0.19 0.12", "In 11 (5 O) 2.65 0.21 0.55", "Ga 42 (4 O) 2.86 -0.26 0.09", "O 165 (GaZn2) 2.91 -0.23 0.11", "O 141 (InGa2) 3.02 0.08 0.32", "O 119 (InGa2) 3.02 -0.10 -0.01", "Zn 69 (5 O) 3.13 0.34 0.17", "O 133 (GaZn3) 3.14 0.50 0.03", "O 74 (In3Ga) 3.16 0.08 0.15", "O 83 (InGaZn) 3.19 -0.46 0.11", "Zn 59 (4 O) 3.43 0.06 0.16", "O 144 (Ga2Zn) 3.73 0.17 0.32", "In 16 (5 O) 3.83 -0.02 0.05", "O 130 (Ga2Zn) 3.85 0.28 0.23", "O 120 (In2Ga) 3.87 -0.08 0.28", "Ga 24 (4 O) 3.95 0.28 0.08", "O 115 (In3Zn) 3.98 -0.10 0.03"]}, "initial-state_shifts_in_r²SCAN_of_the_cell's_95_O_other_than_a_hydroxyl's": {"mean_change_from_the_perfect_film_of_the_11_within_4_Å_eV": 0.18, "greatest_eV": {"here": 0.99, "at_the_same_sites_in_the_perfect_film": 0.99}, "number_over_+0.8_eV": {"here": 1, "at_the_same_sites_in_the_perfect_film": 1}}, "rough_addition_to_the_shifts_beside_the_defect_if_it_were_alone,_with_no_background_or_free_carriers,_as_a_point_charge_in_the_film's_calculated_static_permittivity_eV": 0.2, "mean_seconds_for_one_hole_on_16_vCPUs,_with_the_last_two_starting_from_r²SCAN's_orbitals": {"the start in PBEsol": 252, "r²SCAN": 440, "LAK": 620, "HSE06": 2806}, "run_times": ["r²SCAN ground state, with core levels and field gradients, in VASP, 2 runs (168 to 169 atoms): 492 to 632 s each on 16 vCPUs (AMD EPYC).", "single points with a core hole in r²SCAN, then LAK, then HSE06, in VASP, 2 runs (169 atoms): 3,659 to 4,580 s each on 16 vCPUs (AMD EPYC, Intel Xeon).", "LAK ground state, with core levels and field gradients, in VASP (169 atoms): 984 s on 16 vCPUs (AMD EPYC).", "HSE06 ground state, with core levels and field gradients, in VASP (169 atoms): 3,573 s on 16 vCPUs (AMD EPYC)."]}